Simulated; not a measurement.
{"material": "amorphous SiO₂/largely crystalline HfO₂ with an oxide layer of 75% Mg and 25% Ta", "family": "dipole layers between amorphous silica and largely crystalline hafnia", "design": {"dopant": "Mg", "codopant": "Ta", "share": 25}, "added_cations_1e14_per_cm2": {"Mg": 5.44, "Ta": 1.81}, "method": "Learned potentials made this structure. NEP89 quenched the two films, and PET-MAD relaxed them, and then, with every mass set to 25 u, melted the middle of the stack at 5000 K, held it at 3200 K for 4.5 ps, cooled it to 1400 K in 9 ps and then to 100 K, and relaxed it. r²SCAN at 500 eV (PAW, Γ point, dipole correction) then relaxed it for up to 12 steps, towards 0.12 eV/Å. Atoms tagged 0 stayed where the potentials put them, and those tagged 2 moved as one body. The undoped stacks' and crystalline oxides' values were calculated beforehand in the DFT code, with the same PAW files. A threshold shift is the vacuum step of a blank, which is the same stack with a layer of HfO₂, less this stack's.", "check_against_measurements": "This method missed its check: for six elements, differences between mean shifts were 0.32 V off, where 0.25 was allowed and predicting no change gives 0.44. That supports a large change's direction, and not its size. The other quantities are unchecked.", "limits": "There is no silicon channel, gate metal or fixed charge, and the layer was put at the interface by hand. The potentials have no explicit long-range electrostatics. PET-MAD's energies favour large dipoles more than r²SCAN's do, so it probably exaggerates differences between layers. The slab's free faces can set its gap. The melt's height is fixed by an assumed volume for each oxide, which the added thickness mostly repeats.", "note": "This is one small glass. Its step scatters from glass to glass by 0.6 to 1.2 V, depending on the layer, so only the mean of many is a prediction. A state's shares are as the DFT code divides it among the atoms, and another division would give other shares.", "zero_of_the_shifts": "The blank only adds HfO₂ to HfO₂, which should shift nothing, yet its vacuum step lies 0.26 ± 0.05 V from that of the stack with no layer, for an unknown cause. So the zero of these shifts is unsure by about that much, and those from the blank were mostly more negative than the measured ones.", "threshold_shift_of_all_cells_V": {"mean": -0.267, "standard_error": 0.081, "cells": 128, "mean_from_the_stack_with_no_layer": -0.003}, "r2SCAN": {"vacuum_step_hafnia_less_silica_eV": -1.213, "slab_gap_eV": 4.015, "highest_filled_state_shares": {"O": 0.95, "Si": 0.04, "Hf": 0.0, "Mg": 0.02, "Ta": 0.0}, "lowest_empty_state_shares": {"O": 0.36, "Si": 0.02, "Hf": 0.04, "Mg": 0.02, "Ta": 0.56}, "threshold_shift_V": 0.122, "largest_force_left_eV_per_angstrom": 0.072, "dopants": {"Mg": {"effective_coordination_number": 3.75, "oxygen_bond_angstrom": 1.961, "share_of_its_oxygens_on_Si": 0.61, "share_of_its_oxygens_on_Hf": 0.44}, "Ta": {"effective_coordination_number": 4.35, "oxygen_bond_angstrom": 1.895, "share_of_its_oxygens_on_Si": 0.44, "share_of_its_oxygens_on_Hf": 0.33}}, "Si_O_Si_bridges": 39, "oxygens_on_one_Si": 18, "O_O_bonds": 0}, "structure_from_the_learned_potentials": {"cell_angstrom": [10.5, 10.5, 29.0], "elements": "O O O Si O O Si Si O O O O O O Si O O Si Si O O O Si O O Si Si Si Si O O O Si Si O O O O O O O O O Si O Si O O O O O O Si Si Si O Si O Si O Si O O Si O Si Si O O O O O O O Hf Hf O O O Hf O O O Hf O Hf Hf O O O O Hf O Hf O O Hf O Hf O Hf O O Hf O Hf O O O O O O Hf O O O O Hf Hf Hf O O O O O Hf O Hf O O O Hf Hf Hf O O Hf O Hf O O O O O O O O O Mg Mg Ta Mg O O O Ta O O Mg O O Mg Mg", "tags": "0101010001001100011110011111000000101000011100110011001110000000111100112121111221111222211111112111122221221222211122112221111212112112212211211111111111111111111", "positions_angstrom": [[1.491, 1.993, 9.02], [1.842, 4.453, 10.28], [9.067, 2.102, 5.515], [2.832, 7.572, 12.152], [9.126, 8.83, 7.672], [0.357, 7.202, 14.89], [10.117, 4.784, 8.396], [3.852, 3.66, 6.684], [1.049, 8.034, 7.739], [5.406, 8.378, 10.188], [8.272, 7.332, 5.672], [5.706, 0.946, 8.242], [2.914, 2.033, 13.522], [0.414, 10.057, 9.329], [5.2, 6.271, 7.298], [8.322, 10.027, 5.477], [3.523, 3.583, 8.244], [0.768, 0.955, 10.094], [1.451, 5.022, 11.761], [0.861, 3.801, 12.682], [8.043, 6.561, 11.073], [2.605, 4.09, 5.771], [10.39, 8.672, 8.675], [1.71, 0.794, 11.41], [0.236, 6.15, 11.786], [8.427, 1.986, 11.19], [3.778, 2.027, 14.94], [6.666, 5.625, 15.011], [1.323, 4.971, 6.146], [8.034, 4.657, 5.868], [4.728, 7.453, 6.292], [4.507, 6.543, 8.746], [7.152, 0.854, 8.993], [3.943, 8.838, 6.588], [2.835, 7.813, 10.516], [4.949, 4.838, 6.594], [9.751, 4.925, 9.927], [9.481, 3.463, 7.692], [6.614, 1.457, 5.796], [8.233, 0.871, 7.774], [0.058, 4.29, 5.406], [3.18, 1.002, 16.102], [9.793, 9.348, 13.764], [4.054, 7.953, 9.437], [1.112, 4.947, 7.774], [1.286, 8.006, 6.126], [7.371, 2.15, 9.974], [3.435, 2.608, 10.814], [4.82, 10.1, 6.161], [6.773, 6.34, 7.559], [7.493, 0.013, 15.485], [9.856, 7.737, 9.865], [9.26, 3.594, 6.075], [5.319, 1.043, 6.651], [2.596, 3.162, 9.542], [4.344, 0.463, 11.945], [3.144, 1.448, 11.971], [9.29, 6.03, 7.757], [9.034, 8.709, 6.048], [0.013, 8.662, 5.398], [8.076, 6.075, 6.675], [2.578, 8.879, 5.738], [1.52, 6.485, 5.649], [8.101, 0.973, 6.151], [7.944, 0.816, 12.221], [0.74, 8.64, 14.205], [9.594, 6.371, 10.686], [9.886, 1.617, 10.618], [3.565, 8.89, 8.167], [4.25, 2.17, 6.255], [4.221, 8.09, 12.739], [7.391, 10.037, 9.855], [6.974, 5.336, 22.895], [10.474, 4.058, 15.442], [4.262, 5.573, 22.995], [4.534, 9.312, 19.161], [6.866, 9.036, 13.179], [8.896, 1.91, 14.355], [2.509, 6.605, 19.983], [4.379, 1.67, 23.035], [8.286, 0.221, 23.037], [1.158, 1.59, 17.766], [2.423, 3.723, 19.541], [9.288, 5.395, 19.257], [7.773, 6.718, 15.578], [7.044, 7.263, 22.209], [1.48, 3.529, 21.426], [5.341, 7.286, 23.428], [0.06, 3.453, 23.014], [7.894, 8.418, 18.197], [5.313, 1.866, 14.617], [3.104, 2.404, 17.934], [0.594, 10.293, 19.735], [1.886, 10.196, 17.114], [8.521, 1.262, 20.639], [5.297, 5.348, 17.628], [9.637, 9.043, 22.83], [3.396, 9.485, 20.864], [6.358, 7.205, 17.514], [5.587, 9.108, 17.239], [9.596, 8.987, 19.208], [8.103, 8.021, 23.602], [8.39, 6.146, 21.064], [9.253, 5.072, 22.589], [5.77, 1.919, 21.602], [3.942, 5.335, 19.205], [2.793, 2.079, 21.953], [4.973, 5.36, 21.18], [3.466, 0.594, 18.62], [2.408, 4.985, 22.432], [3.057, 10.462, 23.194], [8.562, 8.976, 21.12], [6.464, 3.841, 21.447], [5.077, 7.292, 19.089], [9.012, 0.231, 18.124], [3.528, 3.367, 15.979], [10.336, 6.732, 23.075], [4.252, 8.899, 22.664], [9.684, 5.919, 15.711], [7.095, 10.444, 17.581], [4.71, 3.62, 23.51], [5.57, 10.48, 23.155], [8.098, 3.26, 22.493], [6.299, 5.72, 13.448], [2.909, 8.657, 17.945], [6.608, 3.824, 17.92], [4.788, 3.326, 18.782], [9.464, 1.764, 22.372], [10.425, 5.966, 17.562], [0.285, 0.315, 22.982], [1.476, 9.594, 15.251], [10.05, 1.641, 19.06], [6.906, 0.08, 21.529], [1.507, 7.154, 18.247], [9.69, 3.532, 18.753], [2.956, 7.313, 22.89], [1.766, 0.183, 21.461], [7.776, 5.659, 17.956], [1.372, 6.79, 21.683], [5.877, 8.734, 21.262], [0.468, 1.889, 20.903], [0.105, 5.011, 20.99], [0.914, 8.759, 21.798], [6.21, 0.018, 19.437], [2.77, 5.754, 17.543], [2.651, 5.932, 12.39], [5.343, 6.568, 15.537], [0.38, 8.758, 17.589], [7.327, 8.141, 9.927], [7.031, 2.168, 15.299], [8.164, 10.258, 13.766], [3.944, 5.253, 16.125], [1.599, 8.362, 12.861], [7.362, 3.973, 19.768], [6.852, 4.184, 15.723], [9.829, 3.466, 13.799], [6.91, 1.961, 17.271], [0.003, 7.218, 19.742], [5.643, 7.599, 13.814], [8.851, 5.072, 13.864], [8.509, 3.356, 12.057], [5.412, 9.517, 11.774], [7.617, 5.081, 12.263]]}, "structure_after_r2SCAN": {"cell_angstrom": [10.5, 10.5, 29.0], "elements": "O O O Si O O Si Si O O O O O O Si O O Si Si O O O Si O O Si Si Si Si O O O Si Si O O O O O O O O O Si O Si O O O O O O Si Si Si O Si O Si O Si O O Si O Si Si O O O O O O O Hf Hf O O O Hf O O O Hf O Hf Hf O O O O Hf O Hf O O Hf O Hf O Hf O O Hf O Hf O O O O O O Hf O O O O Hf Hf Hf O O O O O Hf O Hf O O O Hf Hf Hf O O Hf O Hf O O O O O O O O O Mg Mg Ta Mg O O O Ta O O Mg O O Mg Mg", "tags": "0101010001001100011110011111000000101000011100110011001110000000111100112121111221111222211111112111122221221222211122112221111212112112212211211111111111111111111", "positions_angstrom": [[1.491, 1.993, 9.02], [1.9, 4.48, 10.236], [9.067, 2.102, 5.515], [2.922, 7.547, 12.128], [9.126, 8.83, 7.672], [0.475, 7.151, 14.813], [10.117, 4.784, 8.396], [3.852, 3.66, 6.684], [1.049, 8.034, 7.739], [5.455, 8.372, 10.161], [8.272, 7.332, 5.672], [5.706, 0.946, 8.242], [2.968, 1.946, 13.486], [0.434, 10.049, 9.308], [5.2, 6.271, 7.298], [8.322, 10.027, 5.477], [3.523, 3.583, 8.244], [0.778, 0.939, 10.076], [1.529, 5.021, 11.727], [0.959, 3.767, 12.602], [8.102, 6.547, 11.095], [2.605, 4.09, 5.771], [10.39, 8.672, 8.675], [1.712, 0.774, 11.389], [0.32, 6.155, 11.76], [8.427, 1.934, 11.166], [3.865, 1.918, 14.879], [6.779, 5.537, 14.927], [1.323, 4.971, 6.146], [8.034, 4.657, 5.868], [4.728, 7.453, 6.292], [4.507, 6.543, 8.746], [7.152, 0.854, 8.993], [3.943, 8.838, 6.588], [2.884, 7.804, 10.504], [4.949, 4.838, 6.594], [9.779, 4.923, 9.932], [9.481, 3.463, 7.692], [6.614, 1.457, 5.796], [8.233, 0.871, 7.774], [0.058, 4.29, 5.406], [3.297, 0.889, 16.052], [9.88, 9.278, 13.664], [4.09, 7.963, 9.425], [1.112, 4.947, 7.774], [1.286, 8.006, 6.126], [7.369, 2.154, 9.962], [3.44, 2.592, 10.803], [4.82, 10.1, 6.161], [6.773, 6.34, 7.559], [7.562, -0.085, 15.376], [9.875, 7.741, 9.872], [9.26, 3.594, 6.075], [5.319, 1.043, 6.651], [2.606, 3.153, 9.534], [4.335, 0.39, 11.824], [3.161, 1.4, 11.925], [9.29, 6.03, 7.757], [9.034, 8.709, 6.048], [0.013, 8.662, 5.398], [8.076, 6.075, 6.675], [2.578, 8.879, 5.738], [1.52, 6.485, 5.649], [8.101, 0.973, 6.151], [7.887, 0.787, 12.187], [0.822, 8.603, 14.144], [9.649, 6.37, 10.694], [9.878, 1.553, 10.596], [3.565, 8.89, 8.167], [4.25, 2.17, 6.255], [4.316, 8.049, 12.714], [7.417, 10.036, 9.844], [7.058, 5.212, 22.774], [10.6, 3.995, 15.336], [4.346, 5.449, 22.874], [4.598, 9.205, 19.046], [6.973, 8.938, 13.072], [9.026, 1.806, 14.265], [2.59, 6.492, 19.866], [4.462, 1.546, 22.913], [8.37, 0.098, 22.916], [1.24, 1.517, 17.667], [2.515, 3.631, 19.434], [9.371, 5.288, 19.14], [7.883, 6.631, 15.489], [7.127, 7.14, 22.087], [1.564, 3.405, 21.304], [5.424, 7.162, 23.306], [0.144, 3.329, 22.893], [7.972, 8.32, 18.086], [5.395, 1.763, 14.523], [3.191, 2.298, 17.84], [0.705, 10.18, 19.579], [1.939, 10.11, 17.066], [8.61, 1.126, 20.519], [5.374, 5.231, 17.524], [9.72, 8.92, 22.709], [3.47, 9.349, 20.749], [6.428, 7.101, 17.426], [5.664, 9.003, 17.13], [9.677, 8.878, 19.082], [8.186, 7.898, 23.48], [8.473, 6.022, 20.942], [9.336, 4.949, 22.467], [5.853, 1.796, 21.48], [4.022, 5.226, 19.097], [2.876, 1.956, 21.831], [5.056, 5.236, 21.059], [3.514, 0.492, 18.561], [2.492, 4.862, 22.31], [3.141, 10.338, 23.073], [8.645, 8.853, 20.998], [6.548, 3.718, 21.325], [5.144, 7.184, 18.985], [9.098, 0.125, 17.995], [3.622, 3.263, 15.894], [10.419, 6.609, 22.953], [4.335, 8.776, 22.543], [9.798, 5.848, 15.6], [7.171, 10.339, 17.485], [4.793, 3.496, 23.388], [5.654, 10.357, 23.033], [8.181, 3.136, 22.372], [6.377, 5.641, 13.375], [2.982, 8.558, 17.84], [6.692, 3.713, 17.822], [4.878, 3.207, 18.683], [9.547, 1.641, 22.25], [10.506, 5.855, 17.453], [0.368, 0.192, 22.86], [1.527, 9.576, 15.184], [10.127, 1.536, 18.937], [6.99, -0.044, 21.407], [1.592, 7.043, 18.134], [9.768, 3.425, 18.643], [3.039, 7.19, 22.769], [1.849, 0.06, 21.34], [7.842, 5.557, 17.867], [1.456, 6.667, 21.562], [5.96, 8.61, 21.14], [0.55, 1.77, 20.777], [0.187, 4.886, 20.866], [0.998, 8.636, 21.676], [6.278, -0.086, 19.319], [2.855, 5.667, 17.42], [2.738, 5.908, 12.37], [5.456, 6.48, 15.464], [0.449, 8.634, 17.467], [7.382, 8.137, 9.972], [7.121, 2.078, 15.197], [8.249, 10.184, 13.678], [4.035, 5.151, 16.012], [1.699, 8.351, 12.814], [7.452, 3.848, 19.657], [6.954, 4.089, 15.623], [9.935, 3.381, 13.714], [7.015, 1.855, 17.164], [0.082, 7.11, 19.626], [5.757, 7.523, 13.747], [8.948, 4.993, 13.791], [8.574, 3.298, 12.023], [5.486, 9.504, 11.758], [7.68, 4.999, 12.194]]}, "run_times": ["melt and quench of 2 cells with the learned potential PET-MAD, 64 runs (163 atoms): 2,509 to 5,820 s each on 4 vCPUs (AMD EPYC, Intel Xeon).", "r²SCAN relaxation, 128 runs (163 atoms): 96 to 949 s each on 16 vCPUs (AMD EPYC, Intel Xeon).", "HSE06 single point, 4 runs (163 atoms): 372 to 1,101 s each on 16 vCPUs (AMD EPYC, Intel Xeon)."]}